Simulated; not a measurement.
{"formula": "Li2TlReBr8", "space_group": "P-1", "property": "magnetic ground state among collinear orders", "method": {"name": "r²SCAN+rVV10", "program": "dft", "known_error": "On insulators without a U in our tests, it told rightly whether a magnet has a net moment or is an antiferromagnet in 124 of 135, missed measured ordered moments by 0.4 μB on average, and gave an order to 9 of 22 that really have none. Its competing phases and elements may have used any of our builds. Put on one zero, their energies agreed within 0.13 meV per atom in nine of ten, but about one magnetic run in fifty ended in another state."}, "notes": ["The moments are spins alone, and a site's is that within a sphere whose radius is about 0.4 of its atom's shortest bond. That holds only a third to three quarters of a 4d or 5d ion's spin.", "A label such as Br3 counts that element's sites, in the structure's order.", "The values with spin–orbit coupling rest on a further run, with no atom moved and the spins started along c. All the others leave it out.", "Without a U, the gap in r²SCAN+rVV10 of a compound with moments on an open d shell can be several times too narrow.", "The magnetic orders were compared without spin–orbit coupling, which is strong on Re, and can change which is lowest."], "caution": "Some of these results are doubtful; see the notes after them.", "values": {"magnetic_order": "antiferromagnetic", "kind_of_order_is_decided_in_this_method": true, "net_moment_μB_per_formula_unit": 0.0, "site_moments_μB": {"Tl": [0.17, -0.17], "Re": [1.73, -1.73], "Br3": [0.05, -0.05], "Br4": [0.08, -0.08]}, "with_spin_orbit": {"sizes_of_spin_moments_μB": {"Tl": 0.16, "Re": 1.65}}, "without_it_on_the_same_k_points": {"sizes_of_spin_moments_μB": {"Tl": 0.16, "Re": 1.71}}, "list_of_orders": [{"order": "the ground state's order (spins opposed in all of the Re–Re pairs at 6.60 Å, all at 6.62 Å and none at 8.39 Å)", "energy_meV_per_magnetic_atom": -3.3}, {"order": "parallel spins", "energy_meV_per_magnetic_atom": 0}, {"order": "spins opposed in none of the Re–Re pairs at 6.60 Å, all at 6.62 Å and none at 8.39 Å", "energy_meV_per_magnetic_atom": 4.7}, {"order": "spins opposed in all of the Re–Re pairs at 6.60 Å, none at 6.62 Å and none at 8.39 Å", "energy_meV_per_magnetic_atom": 8.0}]}, "structure": {"cell": {"a": 6.62, "b": 6.596, "c": 8.393, "alpha": 69.35, "beta": 88.87, "gamma": 78.87}, "sites": [["Li", "2i", 0.4694, 0.3127, 0.1907], ["Tl", "1a", 0, 0, 0], ["Re", "1b", 0, 0, 0.5], ["Br", "2i", 0.0805, 0.2688, 0.2173], ["Br", "2i", 0.1307, 0.2162, 0.652], ["Br", "2i", 0.3508, 0.7646, 0.5244], ["Br", "2i", 0.4167, 0.7298, 0.0814]], "relaxed_in": "r²SCAN+rVV10", "starting_structure": "a calculated one from the Alexandria database"}, "ground_state": {"method": "r²SCAN+rVV10", "program": "dft", "energy_above_hull_meV_per_atom": 65}, "notes_on_the_results": {"notes": ["By their coarse meshes of k-points, the list's energies can be several meV off.", "Spins are opposed in all of the Re–Re pairs at 6.60 Å and in all at 6.62 Å. The spins form alternating (110) layers, 4.9 Å apart. With its spins parallel, the net moment is 2.00 μB per formula unit, which counts the spin outside the spheres too.", "This is the lowest state found from 13 collinear starts. The list's distances and energies, per Re, are from rougher runs with fewer k-points, on the structure relaxed from parallel spins. With the full k-points, and relaxed only where that promised a gain, this state lies 3.1 meV per Re below parallel spins. Relaxing this order promised next to no gain, so its structure is the one to which the parallel start relaxed. The list leaves out further states, from +55 up."]}}